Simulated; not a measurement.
{"material": "amorphous Co₆₃Ni₂₁B₁₆", "nominal_atomic_percent": {"B": 16.0, "Co": 63.0, "Ni": 21.0}, "how_its_cells_were_made": "The learned potential PET-OMat-S 1.0 cooled 4 melts of about 100 atoms (starting temperature 2600 to 2800 K) at 71 to 78 K/ps, with its pressure corrected to DFT's, to 45% of their starting temperature, and then to 300 K in a few ps. VASP, in r²SCAN at one k-point, with collinear spin from a ferromagnetic start, then relaxed each glass's atoms and volume at 0 K. So fast a quench leaves more disorder than a real glass has, and the composition may really crystallise or unmix.", "cell": "Number 3 of 4. One cell's values scatter about the glass's.", "atoms_in_the_cell": {"B": 16, "Co": 62, "Ni": 21}, "structure": {"method": "A learned potential's quench, relaxed in r²SCAN by VASP.", "cubic_cell_side_angstrom": 9.973, "positions_angstrom": {"B": [[9.89, 9.87, 0.06], [8.28, 8.18, 6.83], [1.72, 7.5, 1.11], [1.51, 1.78, 5.17], [1.14, 4.62, 9.67], [9.48, 4.17, 0.51], [2.57, 9.66, 3.14], [7.46, 8.32, 3.68], [8.83, 1.49, 3.09], [5.76, 2.77, 9.42], [1.19, 8.02, 5.38], [8.78, 1.88, 7.0], [7.53, 2.13, 1.94], [0.49, 5.44, 6.93], [8.69, 7.2, 0.98], [7.63, 2.92, 5.86]], "Co": [[5.56, 2.25, 1.43], [0.36, 6.05, 5.02], [0.87, 1.87, 7.18], [4.83, 2.46, 3.58], [4.25, 0.46, 0.21], [5.02, 4.71, 4.09], [7.11, 0.84, 6.35], [5.4, 8.68, 1.0], [2.29, 6.27, 6.32], [6.67, 4.34, 2.48], [3.93, 6.88, 0.16], [4.98, 6.17, 2.22], [3.15, 2.28, 6.56], [5.3, 8.13, 3.6], [9.11, 8.76, 2.36], [4.76, 8.68, 8.58], [4.2, 6.03, 7.93], [9.0, 3.56, 2.39], [1.85, 6.53, 8.85], [4.52, 0.17, 2.56], [0.66, 9.82, 4.15], [4.61, 9.59, 6.32], [2.61, 8.8, 9.76], [9.91, 2.89, 9.05], [7.85, 5.45, 0.73], [0.25, 7.54, 7.18], [7.12, 5.02, 8.42], [8.27, 7.3, 8.71], [9.43, 2.08, 5.08], [2.94, 1.66, 1.94], [7.08, 2.71, 7.87], [3.16, 4.72, 9.71], [2.99, 5.93, 4.04], [1.88, 4.12, 7.8], [2.85, 8.18, 7.36], [1.41, 3.41, 1.22], [8.33, 6.14, 6.45], [1.13, 3.84, 5.56], [6.99, 0.14, 2.28], [0.92, 1.92, 3.11], [8.17, 0.1, 4.37], [9.29, 1.39, 1.14], [6.26, 6.97, 7.32], [5.21, 1.22, 8.0], [4.79, 3.74, 7.92], [5.42, 2.45, 5.84], [0.22, 7.98, 9.93], [9.07, 3.89, 6.92], [2.73, 3.34, 3.97], [6.66, 0.91, 9.86], [7.9, 9.02, 0.3], [5.74, 0.4, 4.45], [6.2, 6.93, 9.68], [6.9, 9.22, 8.01], [0.91, 4.7, 3.27], [9.11, 7.98, 4.86], [6.71, 8.42, 5.57], [7.0, 7.36, 2.03], [3.33, 8.03, 2.2], [1.28, 9.6, 1.66], [3.63, 2.56, 9.64], [1.59, 1.29, 9.91]], "Ni": [[9.6, 5.4, 8.71], [9.38, 9.87, 6.45], [8.47, 4.44, 4.61], [6.83, 6.3, 4.32], [3.73, 4.5, 5.98], [3.2, 0.97, 4.45], [3.01, 8.4, 4.68], [0.28, 5.89, 1.12], [5.52, 4.63, 0.26], [1.86, 9.93, 6.15], [3.91, 3.93, 1.94], [7.18, 2.36, 3.96], [7.7, 3.12, 0.24], [0.86, 9.57, 8.31], [1.16, 7.51, 3.21], [3.0, 0.58, 8.14], [6.43, 4.61, 6.1], [8.87, 6.28, 3.02], [2.48, 5.78, 1.75], [4.68, 6.83, 5.61], [8.72, 0.82, 8.68]]}}, "density": {"method": "The volume that VASP's r²SCAN gave after the learned potential's quench.", "known_error": "Against 31 measured amorphous metals it was 3% high on average, and its root-mean-square error in a change was 9%.", "g_per_cm3": 8.47}}